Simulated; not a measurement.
{"formula": "Ca6Bi2AsP", "space_group": "P2_1/c", "property": "point defect", "of": {"defect": "Pr on Ca's site", "site": ["Ca", "4e", 0.2504, 0.6944, 0.054]}, "method": {"name": "HSE06 supercell at one k-point, with the atoms held where r²SCAN+rVV10 left them after a search in PBEsol, and corrected for its size, with the 4f electrons of Pr held in the core, as many as Pr³⁺ has", "program": "VASP 6.6.1, with our DFT code for the band gap and the permittivities, and pydefect 0.10.1 for the correction", "known_error": "This sort of defect wasn't checked systematically, but donors' levels deeper than 0.1 eV were 0.3 eV from measured ones on average, and anion vacancies' 0.5 eV; any level at which the 4f shell of Pr gains or loses an electron is missing, and so is any charge that needs one."}, "notes": ["Charges from +1 to −3 were calculated, in a supercell of 60 atoms whose images lie 10.9 Å apart. There, at one mean-value k-point, away from Γ, VASP relaxed 22 defect structures with PBEsol, and then, with r²SCAN+rVV10, the best at each charge that the defect held. A relaxation stops, often at its first step in the second functional, once it is predicted to gain under 4 meV more in the first or 8 meV in the second, and that gain is counted. One that runs out of steps may have up to 50 meV left. The size correction (after Kumagai and Oba) uses a static permittivity of 17 to 25 by axis. Of three sites it is on the one that is lowest at a charge of +1, by 0.01 and 0.07 eV in PBEsol. Its other charges were started only there, and on another site its levels may differ.", "The 4f electrons of Pr are held in the core, so any band edge, level or trapping that they would bring is left out.", "Only the nearest neighbours are listed, so longer bonds may be left out.", "A shallow level's depth isn't the hybrid's own, since the model takes its mass and permittivity from the study in r²SCAN.", "The remaining notes are on the crystal's structure and ground state.", "Without spin–orbit coupling, the gap in r²SCAN+rVV10 of a compound of Pb, Bi or Po can be far wider than the real one, as it is in PbTe and Bi₂Te₃.", "With spin–orbit coupling a gap in r²SCAN+rVV10 is usually too narrow, so it needn't be nearer the real one than the gap without."], "values": {"host_band_gap_eV": 1.37, "stable_charges": [1, 0], "further_charges_may_be_stable": true, "transition_levels": [{"charges": "+1/0", "above_valence_band_eV": 1.37, "below_conduction_band_eV": 0.0, "kind": "shallow donor"}]}, "structure": {"cell": {"a": 7.514, "b": 7.875, "c": 13.065, "beta": 125.12}, "sites": [["Ca", "4e", 0.1447, 0.0444, 0.2525], ["Ca", "4e", 0.2504, 0.6944, 0.054], ["Ca", "4e", 0.3635, 0.1993, 0.0547], ["Bi", "4e", 0.2678, 0.0653, 0.7499], ["As", "2a", 0, 0, 0], ["P", "2d", 0.5, 0, 0.5]], "relaxed_in": "r²SCAN+rVV10", "starting_structure": "a calculated one from the Alexandria database"}, "ground_state": {"method": "r²SCAN+rVV10", "program": "our DFT code", "energy_above_hull_meV_per_atom": 6, "magnetic_order": "none"}, "notes_on_the_results": {"notes": ["VASP then ran HSE06 on four of the defect's structures and on the perfect cell, with the atoms held. Those are the states that were stable in r²SCAN or might become so, and the hybrid hasn't tested any other charge. The valence-band top is the perfect cell's highest level, moved by r²SCAN's step from its k-point to the true top, and the gap of 1.4 eV is HSE06's by our DFT code. These values leave out spin–orbit coupling, which narrows the ground state's gap by 0.28 eV.", "As the Fermi level rises through the gap, the defect's charge goes from +1 to 0. (+1/0) is shallow: no deeper state of its electron was found, and a hydrogen-like model with a calculated band mass of 0.26 free-electron masses binds it by under 0.01 eV. No negative state was found to be stable in the gap (but no starting structure put a second electron into the first one's distortion).", "Counting from the valence-band top, the study from r²SCAN+rVV10's energies, in the same gap, has (+1/0) at 1.23 eV. That study's energy at a charge of 0 isn't plain r²SCAN's, whose self-interaction tends to spread a carrier. The trapped electron's energy is taken from its orbital, as calculated in the same structure without that carrier. Not all of that study's levels are settled.", "At a charge of +1, it has 1 P at 2.81 Å, 1 As at 2.91 Å and 3 Bi at 3.17 to 3.60 Å, where Ca had 1 P at 2.81 Å, 1 As at 2.88 Å and 3 Bi at 3.22 to 3.76 Å."]}, "run_times": {"this_property": ["Our DFT code, r²SCAN single point (20 atoms, 18 k-points): 19 s on 4 vCPUs (AMD EPYC).", "Our DFT code, r²SCAN single point (20 atoms, 72 k-points): 20 s on 16 vCPUs (AMD EPYC).", "Our DFT code, r²SCAN single point with band energies (20 atoms, 18 k-points, bands at 53 k-points): 23 s on 16 vCPUs (AMD EPYC).", "Our DFT code, r²SCAN single point with band energies (20 atoms, 18 k-points, bands at 5 k-points): 26 s on 4 vCPUs (AMD EPYC).", "Our DFT code, HSE06 single point (20 atoms, 24 k-points): 3.4 min on 32 vCPUs (Intel Xeon).", "Our DFT code, r²SCAN single point with band energies (20 atoms, 36 k-points, bands at 4 k-points): 7 s on 16 vCPUs (AMD EPYC).", "Our DFT code, r²SCAN DFPT Γ-point phonons, permittivity and Born charges with their ground state (20 atoms, 36 k-points, further k-points of its own for the field's response): 4.8 min on 16 vCPUs (Intel Xeon).", "pydefect, finite-size charge corrections, 35 runs: 1 to 3 s each on 4 vCPUs, summing to 77 s.", "Its runs, timed or not, include those on the perfect crystal, and the semilocal search for the defect's structures."]}}